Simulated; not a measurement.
{"step": "Si–Si + HF → Si–F + H–Si", "site": "one of the stack's own Si–Si bonds", "place": "0.7 Å into the Si₀.₅Ge₀.₅ from interface 2, relaxed Si₀.₅Ge₀.₅(001) under SiO₂", "stack": "SiO₂ on relaxed Si₀.₅Ge₀.₅(001)", "series": ["the reactions of one bond (at Si2–Si7, one of the stack's own Si–Si bonds) in a stack of SiO₂ on relaxed Si₀.₅Ge₀.₅(001), by the reagent"], "model": "The clean cell has 212 atoms and is 11.1 × 11.1 Å in the plane. It repeats 18 Å of Si₀.₅Ge₀.₅ and 12 Å of amorphous SiO₂, with no vacuum. In the plane the Si₀.₅Ge₀.₅ has r²SCAN's lattice constant (a = 5.550 Å). The alloy is ordered, but its atoms that bond to the film's anions are all Si, and those that bear H are Ge. Its band edges are those of a 16-atom cell, which in r²SCAN lay within 0.06 eV (about 10% of the gap) of the mean of six random 64-atom ones. The film is one small, fully bonded network of about 2.2 g/cm³, which stands in for the glass. The channel's atoms with one, two and three bonds to O number 5, 2 and 1 at interface 1, and 4, 3 and 2 at interface 2. The cell is one of 48 networks that were annealed by switching bonds under a model of springs, with four H atoms on chosen sorts of site. The learned potential PET-MAD relaxed the lowest, and r²SCAN chose among eight for a low energy, a clean gap, a small field in the channel and a usual density. The cell was aged until 47 anneals and pushes with PET-MAD proposed nothing that r²SCAN put 0.01 eV lower. r²SCAN then relaxed its atoms and its period. A real interface has many local structures, and this is only one.", "method": "Plane-wave PAW DFT in our DFT code, with waves that fade out about a cutoff of 510 eV and end at 561, the one k-point (¼, ¼, ¼) and 0.01 eV of Gaussian smearing. A model of springs sketched routes for this step, with its possible partners and the sides from which they meet. A learned potential followed those, and proposed 2 routes. The meta-GGA r²SCAN took a single point at each one's top, and relaxed the ends of each, with all atoms free in a fixed lattice. It ran a climbing-image nudged elastic band of five inner images on 1 of them. The screened hybrid HSE06 then relaxed that route's ends and band again. The values in the double range-separated hybrid HISS are single points on HSE06's structures. The values in r²SCAN+rVV10 and the GGA RPBE are single points on r²SCAN's structures. The periodic images of each stage's fitted dipole are removed by this study's own model of layered dielectrics. Every functional's start, top and end were solved with a search for lower electronic states. This is one step at one site of one model, and another mechanism can be lower. The energies have no vibrations, tunnelling or temperature.", "known_errors": "Against 10 measured activation energies of H₂'s reaction with dangling bonds and of the H's loss, with zero-point terms, HSE06 was 0.35 eV off on average (16% of their size). That missed our marks, but beat predicting no change between like cases. The others' mean misses were: HISS 0.36 eV (17%), r²SCAN 0.39 eV (18%). At the Si and Ge of a channel, its barriers counted from H₂ in the gas were on average 0.33 eV too low (21%), and its energies to free an H atom 0.48 eV too high (18%). Some of the measured barriers count from H₂ dissolved in the oxide, which could move that first error by 0.1 eV (6%) either way. Those are all in Si, SiGe, SiC or SiO₂, and no other material's, passivant's or step's energy was checked. In 162 cases drawn at random, a wider search from another seed found a top over 0.1 eV lower in r²SCAN for 11, by up to 1.05 eV (65% of its barrier). In 124 cases, VASP's r²SCAN barrier on the same structures differed by 0.01 eV on average (0.9%).", "conventions": "The reaction energy is the end's less the start's. Each is this route's own local minimum, with the reactants or the products side by side, and their lowest form can lie well under it. Atoms keep their numbers in the clean stack, but for added ones and the site's own H, which follow those, and z runs across the layers. Each near atom is given in one periodic image, so a bond may cross the cell's edge. An IAO charge is an atom's charge in our DFT code's intrinsic atomic orbitals.", "bonds_in_HSE06": {"broken": ["Si2–Si7", "F213–H214"], "formed": ["Si2–F213", "Si7–H214"]}, "barrier_eV": {"HSE06": 1.65, "HISS": 1.8, "r²SCAN": 1.5, "r²SCAN+rVV10": 1.5, "RPBE": 1.39}, "reverse_barrier_eV": {"HSE06": 1.74, "HISS": 1.94, "r²SCAN": 1.72, "r²SCAN+rVV10": 1.71, "RPBE": 1.48}, "reaction_energy_eV": {"HSE06": -0.09, "HISS": -0.14, "r²SCAN": -0.22, "r²SCAN+rVV10": -0.21, "RPBE": -0.09}, "eV over the neutral site alone and HF in the gas": {"start": {"HSE06": 0.18, "HISS": 0.12, "r²SCAN": -0.03, "r²SCAN+rVV10": -0.18, "RPBE": 0.55}, "top": {"HSE06": 1.82, "HISS": 1.92, "r²SCAN": 1.47, "r²SCAN+rVV10": 1.32, "RPBE": 1.93}, "end": {"HSE06": 0.09, "HISS": -0.02, "r²SCAN": -0.24, "r²SCAN+rVV10": -0.39, "RPBE": 0.46}}, "agreement_of_the_functionals": {"spread_of_the_barrier": "0.41 eV, or 25% of HSE06's barrier", "all_give_the_reaction_energy_one_sign": true}, "paths": {"HSE06": {"distance_along_it_angstrom": [0.0, 0.16, 1.64, 2.47, 3.36, 3.62, 4.74], "uncorrected_energy_eV": [0.0, 0.0, 0.67, 1.65, 0.43, 0.24, -0.09], "lengths_angstrom": {"Si2–Si7": [2.43, 2.43, 2.55, 2.8, 3.18, 3.23, 3.27], "Si2–F213": [3.05, 3.04, 2.7, 2.09, 1.68, 1.67, 1.65], "Si7–H214": [2.92, 2.92, 2.11, 1.7, 1.53, 1.54, 1.51], "F213–H214": [0.95, 0.95, 0.95, 1.27, 1.97, 2.08, 2.17]}}, "r²SCAN": {"distance_along_it_angstrom": [0.0, 0.82, 1.71, 2.51, 3.28, 4.09, 4.73], "uncorrected_energy_eV": [0.0, 0.29, 0.66, 1.5, 0.42, -0.13, -0.22], "lengths_angstrom": {"Si2–Si7": [2.44, 2.46, 2.56, 2.81, 3.13, 3.22, 3.23], "Si2–F213": [3.07, 2.97, 2.72, 2.14, 1.7, 1.66, 1.66], "Si7–H214": [2.92, 2.55, 2.08, 1.69, 1.53, 1.54, 1.53], "F213–H214": [0.95, 0.93, 0.96, 1.29, 1.89, 2.17, 2.17]}}}, "hydrogen's_vibrations_in_r²SCAN": {"moving_atoms_with_all_others_held": ["H214"], "harmonic_modes_per_cm": {"start": [693, 910, 3223], "top": ["828i", 811, 1329], "end": [694, 1064, 1830]}, "zero_point_energy_to_add_eV": {"barrier": {"H": -0.167, "D": -0.118}, "reverse_barrier": {"H": -0.09, "D": -0.063}, "reaction_energy": {"H": -0.077, "D": -0.054}}}, "rates": {"about": "Estimates as (kT/h) exp(−barrier/kT), with any zero-point term above, and with no entropy or tunnelling. They are for atoms that already lie as at that end, so the supply of a reactant isn't in them. A barrier under 0.15 eV has none, nor has a path with no top between its ends, or an end that is held or that lies over a dip. The isotope ratio is from the harmonic partition functions of the modes above. An error of 0.1 eV is a factor of 18 at 125 °C, and of 6 at 400 °C.", "forward at 125 °C": {"log10_per_second": {"HSE06": -5.9, "HISS": -7.8, "r²SCAN": -4.0, "r²SCAN+rVV10": -4.0, "RPBE": -2.6}, "spread_in_decades": 5.2, "rate_over_that_with_D_for_every_moving_H": 4.4}, "forward at 400 °C": {"log10_per_second": {"HSE06": 2.0, "HISS": 0.9, "r²SCAN": 3.2, "r²SCAN+rVV10": 3.2, "RPBE": 4.0}, "spread_in_decades": 3.1, "rate_over_that_with_D_for_every_moving_H": 2.5}, "reverse at 125 °C": {"log10_per_second": {"HSE06": -8.0, "HISS": -10.5, "r²SCAN": -7.7, "r²SCAN+rVV10": -7.6, "RPBE": -4.7}, "spread_in_decades": 5.8, "rate_over_that_with_D_for_every_moving_H": 2.3}, "reverse at 400 °C": {"log10_per_second": {"HSE06": 0.8, "HISS": -0.7, "r²SCAN": 0.9, "r²SCAN+rVV10": 1.0, "RPBE": 2.7}, "spread_in_decades": 3.4, "rate_over_that_with_D_for_every_moving_H": 1.7}}, "electrons_in_HSE06": {"gap of Si₀.₅Ge₀.₅, eV": 0.93, "start": {"iao_charges": {"F213": -0.51, "H214": 0.44, "Si2": 0.59, "Si7": 0.5}}, "top": {"iao_charges": {"F213": -0.57, "H214": 0.17, "Si2": 0.82, "Si7": 0.53}}, "end": {"iao_charges": {"F213": -0.56, "H214": -0.18, "Si2": 1.08, "Si7": 0.7}}}, "ends_in_HSE06": {"start": [{"atom": "F213", "bonds_angstrom": {"H214": 0.948}}, {"atom": "H214", "bonds_angstrom": {"F213": 0.948}}, {"atom": "Si2", "bonds_angstrom": {"O168": 1.652, "Si12": 2.391, "Ge13": 2.408, "Si7": 2.43}, "bond_angles_degrees": [99.0, 109.7, 109.8, 110.5, 110.7, 115.9]}, {"atom": "Si7", "bonds_angstrom": {"O180": 1.681, "Si16": 2.321, "Si15": 2.368, "Si2": 2.43}, "bond_angles_degrees": [99.6, 105.9, 106.1, 106.4, 112.9, 126.0]}], "end": [{"atom": "F213", "bonds_angstrom": {"Si2": 1.655}}, {"atom": "H214", "bonds_angstrom": {"Si7": 1.515}}, {"atom": "Si2", "bonds_angstrom": {"O168": 1.645, "F213": 1.655, "Si12": 2.356, "Ge13": 2.502}, "bond_angles_degrees": [87.1, 94.7, 100.5, 108.7, 132.7, 139.1]}, {"atom": "Si7", "bonds_angstrom": {"H214": 1.515, "O180": 1.66, "Si16": 2.269, "Si15": 2.343}, "bond_angles_degrees": [90.0, 100.9, 104.3, 109.2, 114.7, 128.6]}]}, "near_atoms_in_HSE06_angstrom": {"start": {"H214": [-0.45, 1.67, -0.76], "F213": [-0.84, 0.94, -1.22], "Si7": [1.47, -0.14, 0.48], "Si2": [-0.46, -1.61, 0.41], "Si15": [0.73, 1.88, 1.48], "O180": [2.22, -0.28, -1.02], "O168": [-0.76, -2.06, -1.16], "O111": [0.22, 2.76, 0.15], "Si12": [-2.3, -0.65, 1.59], "Ge20": [-0.92, 0.77, 2.96], "O194": [-0.23, -0.52, -3.21], "H109": [-2.63, 2.1, -0.16], "Si138": [-0.03, -1.99, -2.6], "Ge3": [-3.52, 0.94, 0.26], "Si126": [2.78, -1.66, -1.7], "O161": [1.53, -2.39, -2.41], "Ge13": [0.45, -3.48, 1.63], "Si16": [3.05, -0.79, 2.05], "Si4": [-0.14, 4.24, -0.49], "O157": [3.39, -2.61, -0.52], "Si21": [1.77, -2.26, 3.27], "O210": [0.01, 2.04, -3.91], "Si125": [-0.02, 0.5, -4.43], "Ge31": [0.36, -0.74, 4.45], "O191": [-0.2, 4.04, -2.12], "O110": [-1.6, 4.54, 0.18], "Si6": [4.38, -1.97, 0.63], "Si118": [-0.73, 3.44, -3.55], "O163": [5.3, -0.88, -0.14]}, "top, those over 0.1 Å from the start": {"H214": [0.0, 0.0, 0.0], "F213": [-1.07, 0.18, -0.67], "Si7": [1.63, -0.03, 0.47], "Si2": [-0.67, -1.62, 0.31], "O180": [2.32, -0.26, -1.03], "O168": [-0.75, -2.28, -1.19], "Si12": [-2.4, -0.67, 1.62], "O194": [-0.25, -0.51, -3.12]}, "end, those over 0.1 Å from the start": {"H214": [0.91, -1.03, 0.85], "F213": [-0.62, -0.14, -0.39], "Si7": [1.89, 0.09, 0.57], "Si2": [-0.85, -1.66, 0.23], "O180": [2.37, -0.17, -1.0], "O168": [-0.93, -2.4, -1.24], "Si12": [-2.48, -0.71, 1.64], "O194": [-0.39, -0.51, -3.07], "H109": [-2.45, 1.92, -0.22], "O161": [1.46, -2.27, -2.31], "Ge13": [0.43, -3.38, 1.52], "Si16": [3.3, -0.73, 2.14], "Si21": [1.8, -2.19, 3.18], "Si125": [-0.1, 0.44, -4.35], "O163": [5.36, -0.94, -0.2]}}, "run_times": ["r²SCAN relaxation in our DFT code (212 atoms): 49 s on 16 vCPUs (AMD EPYC).", "r²SCAN single point with a search for lower states in our DFT code, 4 runs (212 to 214 atoms): 113 to 191 s each on 16 vCPUs (AMD EPYC, Intel Xeon 6975P-C).", "sketches of the reaction's routes from a model of springs: 3 s on 2 vCPUs (AMD EPYC).", "searches for saddles and their ends with a learned potential, and not DFT (214 atoms): 34 s on one shared H100.", "r²SCAN single point in our DFT code, 2 runs (214 atoms): 49 to 55 s each on 16 vCPUs (AMD EPYC).", "r²SCAN relaxation of a reaction's end in our DFT code, 4 runs (214 atoms): 76 to 117 s each on 16 vCPUs (AMD EPYC, Intel Xeon 6975P-C).", "r²SCAN elastic band in our DFT code (214 atoms): 763 s on 16 vCPUs (AMD EPYC).", "HSE06 relaxation in our DFT code (212 atoms): 384 s on 16 vCPUs (AMD EPYC).", "HSE06 single point with a search for lower states in our DFT code (212 atoms): 36 s on one H100.", "HSE06 relaxation of a reaction's end in our DFT code, 2 runs (214 atoms): 284 to 385 s each on 16 vCPUs (AMD EPYC, Intel Xeon 6975P-C).", "HSE06 elastic band in our DFT code (214 atoms): 2,006 s on 32 vCPUs (AMD EPYC).", "HSE06 single point with a search for lower states in our DFT code, 3 runs (214 atoms): 594 to 736 s each on 32 vCPUs (AMD EPYC).", "HISS single point with a search for lower states in our DFT code, 3 runs (214 atoms): 712 to 1,852 s each on 32 vCPUs (Intel Xeon).", "HISS single point with a search for lower states in our DFT code (212 atoms): 56 s on one H200.", "RPBE single point with a search for lower states in our DFT code, 4 runs (212 to 214 atoms): 112 to 205 s each on 16 vCPUs (AMD EPYC, AMD EPYC 9755, Intel Xeon).", "r²SCAN+rVV10 single point with a search for lower states in our DFT code, 4 runs (212 to 214 atoms): 106 to 158 s each on 16 vCPUs (AMD EPYC, Intel Xeon).", "r²SCAN displacements of hydrogen in our DFT code, 3 runs (214 atoms): 164 to 438 s each on 16 vCPUs (AMD EPYC, AMD EPYC 9755, Intel Xeon)."]}